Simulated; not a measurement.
{"formula": "Y6O5F8", "space_group": "P2_1/c", "property": "effective masses", "method": {"name": "r²SCAN without spin–orbit coupling or phonons, as the bare bands' conductivity masses, averaged over each edge's carriers at 300 K", "program": "The DFT code and BoltzTraP2 26.3.1", "known_error": "In our tests against HSE06 with spin–orbit coupling, r²SCAN's mean masses were 8% off for the electrons of 12 semiconductors and 13% off for the holes of nine, which were mostly too light."}, "notes": ["A carrier's mass is the harmonic mean over directions.", "The distance to the next band is the least at one k-point, among the states within 0.1 eV of the edge.", "A density-of-states mass gives the effective density of states at 300 K, and can lie under the conductivity mass where a band isn't parabolic.", "Values are capped at 50 mₑ. A heavier mass is only rough, and the interpolation's noise can make it far too light.", "Coordinates of k are in the reciprocal axes of the conventional cell.", "The remaining notes are on the crystal's structure and ground state.", "The gap in r²SCAN is typically 20 to 30% too narrow, by our tests."], "values": {"electron_mass_mₑ": 2.4, "electron_masses_by_direction_mₑ": {"along a": 1.9, "along b": 2.0, "along c": 5.3}, "electron_density_of_states_mass_mₑ": 1.6, "effective_density_of_conduction_states_at_300_K_per_cm3": 5e+19, "conduction_bottom_at": "Γ", "distance_to_the_next_conduction_band_eV": 0.0, "hole_mass_mₑ": 2.2, "hole_masses_by_direction_mₑ": {"along b": 0.77, "along a": 17, "along c": "over 50"}, "hole_density_of_states_mass_mₑ": 4.0, "effective_density_of_valence_states_at_300_K_per_cm3": 2e+20, "valence_top_at": "zone-boundary point k = (0.5, 0, 0)", "distance_to_the_next_valence_band_eV": 0.0}, "structure": {"cell": {"a": 5.43, "b": 5.533, "c": 33.085, "beta": 90.2}, "sites": [["Y", "4e", 0.2021, 0.2266, 0.4173], ["Y", "4e", 0.2076, 0.2316, 0.0824], ["Y", "4e", 0.211, 0.7156, 0.6651], ["Y", "4e", 0.2107, 0.7485, 0.5], ["Y", "4e", 0.2116, 0.7417, 0.8357], ["Y", "4e", 0.2241, 0.2088, 0.2506], ["O", "4e", 0.0134, 0.0217, 0.542], ["O", "4e", 0.0116, 0.0223, 0.9581], ["O", "4e", 0.0311, 0.508, 0.1276], ["O", "4e", 0.0233, 0.5079, 0.3747], ["O", "4e", 0.0387, 0.0119, 0.7896], ["F", "4e", 0.047, 0.0121, 0.7085], ["F", "4e", 0.3865, 0.6657, 0.7502], ["F", "4e", 0.4072, 0.1259, 0.3142], ["F", "4e", 0.407, 0.1432, 0.1851], ["F", "4e", 0.4449, 0.6084, 0.8883], ["F", "4e", 0.4597, 0.6004, 0.614], ["F", "4e", 0.48, 0.0751, 0.0375], ["F", "4e", 0.4799, 0.0769, 0.4625]], "relaxed_in": "r²SCAN", "starting_structure": "a calculated one from the Materials Project"}, "ground_state": {"method": "r²SCAN", "program": "dft", "energy_above_hull_meV_per_atom": 13, "magnetic_order": "none"}, "notes_on_the_results": {"notes": ["Holes, whose edge lies at the zone-boundary point k = (0.5, 0, 0): 0.77 mₑ along b, 17.3 along a and over 17000 along c, with a harmonic mean of 2.20. Their density-of-states mass, with all bands and valleys, is 4.00 mₑ. Two bands meet at the edge, to within 5 meV."]}, "run_times": {"this_property": ["r²SCAN single point with band energies, 8 runs (76 atoms, 18 k-points): from 38 s (bands at 5 k-points) to 5.0 min (bands at 160 k-points) on 16 vCPUs (Intel Xeon), summing to 25 min.", "BoltzTraP2, band interpolation and Boltzmann transport (76 atoms, 20 bands, 313 irreducible k-points): 9 s on 4 vCPUs (AMD EPYC).", "Together these used 6.7 vCPU-hours."]}}